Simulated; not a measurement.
{"formula": "LaGe", "space_group": "Cmcm", "property": "electric field gradients and quadrupole couplings", "method": {"name": "r²SCAN", "program": "dft", "known_error": "In our tests on 74 crystals, 83 quadrupole couplings of various elements lay typically 10% from the measured ones, and within 25% four times in five, though small ones can be far off."}, "notes": ["The gradients are for atoms at rest. Vzz is the tensor's principal value of largest size. A coupling is the size of eQVzz/h, for the isotope's tabulated quadrupole moment Q (Stone, IAEA, INDC(NDS)-0833, 2021). A site's number counts its element's sites in the structure's order."], "caution": "Some of these results are doubtful; see the notes after them.", "values": {"sites": {"La1": {"Vzz_1e21_V_per_m2": 10.1, "asymmetry": 0.58, "Vzz_axis": "along b", "isotope": "139La", "quadrupole_coupling_size_MHz": 50.2, "highest_NQR_line_MHz": 10.4}, "La2": {"Vzz_1e21_V_per_m2": 2.28, "asymmetry": 0.55, "Vzz_axis": "along a", "isotope": "139La", "quadrupole_coupling_size_MHz": 11.4, "highest_NQR_line_MHz": 2.36}, "Ge": {"Vzz_1e21_V_per_m2": -11.1, "asymmetry": 0.45, "isotope": "73Ge", "quadrupole_coupling_size_MHz": 52.6, "highest_NQR_line_MHz": 8.63}}}, "structure": {"cell": {"a": 4.582, "b": 13.891, "c": 6.772}, "sites": [["La", "4c", 0, 0.0466, 0.25], ["La", "4c", 0, 0.7737, 0.25], ["Ge", "8f", 0, 0.4004, 0.0568]], "relaxed_in": "r²SCAN", "starting_structure": "a measured one from the Crystallography Open Database"}, "ground_state": {"method": "r²SCAN", "program": "dft", "energy_above_hull_meV_per_atom": 0, "magnetic_order": "none"}, "notes_on_the_results": {"notes": ["At Ge, a coarser mesh of k-points may change the gradient by up to a quarter, or by 0.04 × 10²¹ V/m² where it is small."]}, "run_times": {"this_property": ["r²SCAN single point with electric field gradients, 2 runs (8 atoms): 12 s (1,944 k-points) and 15 s (900 k-points) on 16 vCPUs."]}}